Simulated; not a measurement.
{"formula": "V5Ru6Si", "space_group": "P2/m", "property": "orbital make-up of the electronic states", "method": {"name": "r²SCAN, with Löwdin's projections of the states", "program": "our DFT code", "known_error": "In our tests on 61 crystals, our DFT code and VASP agreed within 0.05 eV on a centre and 1 point on a share nine times in ten, but another choice of orbitals often changes a share by 10 to 60% of itself, and typically moves a centre by 0.1 eV, or by 0.3 for an early metal's d and 0.7 for a metal's p."}, "notes": ["Our DFT code projects the states on free atoms' orbitals, made orthogonal by Löwdin's method, and our own script averages over energy, so counts and shares are approximate.", "A shell's centre is the mean energy of the middle 80% of its filled states, over all its element's atoms, and its marks are the means around their 10% and 90% points. Its count includes its share of the bonds, so a formally empty shell has one too.", "Energies are from the Fermi level, and states are counted down to −12 eV, or −17 for V 3d and Si 3p. A shell may have gaps between its marks, so its centre is a mean and needn't be a level. Weight in a distant band can pull a mark far out, and the centre too.", "Densities of states are of both spins, and are converged to about 5%, except beside narrow peaks and in dips. Those at the Fermi level are averaged over about 0.1 eV, so beside a steep edge they take in its tail.", "The rest of the states lies in shells that aren't named, such as most elements' outer s, or in no orbital, as between the atoms. Most metals' empty p shells aren't projected on, so their neighbours' counts and shares take in part of that weight.", "The remaining notes are on the crystal's structure and ground state.", "r²SCAN can give a metal moments that are too large, or that the real one lacks, and can choose the wrong order."], "caution": "The crystal's structure or ground state is in some doubt; see the notes after the results.", "structure": {"cell": {"a": 4.248, "b": 5.827, "c": 6.643, "beta": 105.24}, "sites": [["V", "1a", 0, 0, 0], ["V", "2m", 0.3578, 0, 0.6521], ["V", "2n", 0.3595, 0.5, 0.6553], ["Ru", "2j", 0.5, 0.2515, 0], ["Ru", "4o", 0.1285, 0.2515, 0.3168], ["Si", "1b", 0, 0.5, 0]], "relaxed_in": "r²SCAN", "starting_structure": "a calculated one from the Alexandria database"}, "values": {"filled_shells": {"V 3d": {"electrons_per_atom": 3.8, "centre_eV": -2.55, "lower_mark_eV": -4.8, "upper_mark_eV": -0.5}, "Ru 4d": {"electrons_per_atom": 7.4, "centre_eV": -3.24, "lower_mark_eV": -5.2, "upper_mark_eV": -1.3}, "Si 3p": {"electrons_per_atom": 2.9, "centre_eV": -4.74, "lower_mark_eV": -6.5, "upper_mark_eV": -1.4}}, "states_at_the_fermi_level_per_eV_per_atom": 0.63, "mean_states_per_eV_per_atom_in_ranges_from_the_fermi_level": {"−1.5 to 0 eV": 0.7, "−0.3 to 0 eV": 0.61, "0 to 0.3 eV": 0.55, "0 to 1.5 eV": 1.38}, "shares_at_the_fermi_level_percent": {"V 3d": 56, "Ru 4d": 34, "Si 3p": 2, "the rest": 8}, "states_at_the_fermi_level_per_eV_per_atom_of_its_element": {"V 3d": 0.84, "Ru 4d": 0.43, "Si 3p": 0.16}}, "ground_state": {"method": "r²SCAN", "program": "our DFT code", "energy_above_hull_meV_per_atom": 1, "magnetic_order": "antiferromagnetic"}, "notes_on_the_results": {"notes": ["Within 1.5 eV of the Fermi level the density of states, per eV and atom and averaged over about 0.1 eV, is highest (2.30) at +1.15 eV. Within 1.5 eV of the Fermi level it is lowest (0.53) at +0.15 eV.", "The remaining notes are on the crystal's structure and ground state.", "The crystal's relaxation began in space group Cmmm with 12 atoms in the primitive cell, and didn't keep that symmetry.", "Against the structure on which the magnetic orders were first compared, the lowest one's relaxation strains the crystal by up to 4.0% and shifts atoms by up to 0.14 Å."]}, "run_times": {"this_property": ["Our DFT code, r²SCAN single point with density of states (24 atoms, 180 k-points, 990-point k-mesh for the density of states, spin-polarised): 4.3 min on 16 vCPUs (AMD EPYC)."]}}